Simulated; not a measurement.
{"formula": "MgNb2V2O8", "space_group": "C2", "property": "effective masses", "method": {"name": "r²SCAN+U without spin–orbit coupling or phonons, as the bare bands' conductivity masses, averaged over each edge's carriers at 300 K", "program": "The DFT code and BoltzTraP2 26.3.1"}, "notes": ["A carrier's mass is the harmonic mean over directions.", "The distance to the next band is the least at one k-point, among the states within 0.1 eV of the edge.", "The moments are held in their order, which a real crystal may have lost at 300 K. Another order, even of nearly the same energy, can halve or double a heavy mass.", "Values are capped at 50 mₑ. A heavier mass is only rough, and the interpolation's noise can make it far too light.", "These masses can depend strongly on the U, and with the same U two codes differed by a quarter in one of our tests. Real carriers in such a crystal may hop as small polarons, which are left out.", "The remaining notes are on the crystal's structure and ground state.", "In our tests on oxides, the gap in r²SCAN with a U missed measured ones by 0.5 eV on average, and was about as often too wide as too narrow.", "r²SCAN+U can choose the wrong magnetic order, or give one to a crystal that really has none."], "caution": "Some of these results are doubtful; see the notes after them.", "values": {"electron_mass_mₑ": 9.4, "electron_masses_by_direction_mₑ": {"at 7° from c": 4.6, "at 7° from the normal to the bc plane": 10, "along b": "over 50"}, "electron_density_of_states_mass_mₑ": 11, "effective_density_of_conduction_states_at_300_K_per_cm3": 9.2e+20, "distance_to_the_next_conduction_band_of_its_spin_eV": 0.02, "hole_mass_mₑ": 10, "hole_masses_by_direction_mₑ": {"at 14° from [101]": 4.8, "along [10−1]": 13, "along b": "over 50"}, "hole_density_of_states_mass_mₑ": 15, "effective_density_of_valence_states_at_300_K_per_cm3": 1.4e+21, "distance_to_the_next_valence_band_of_its_spin_eV": 0.0}, "structure": {"cell": {"a": 6.096, "b": 13.91, "c": 4.903, "beta": 126.67}, "sites": [["Mg", "2a", 0, 0, 0], ["Nb", "2a", 0, 0.6714, 0], ["Nb", "2b", 0, 0.8417, 0.5], ["V", "2a", 0, 0.2009, 0], ["V", "2b", 0, 0.3255, 0.5], ["O", "4c", 0.2005, 0.9256, 0.4281], ["O", "4c", 0.231, 0.7211, 0.4686], ["O", "4c", 0.2479, 0.5938, 0.9977], ["O", "4c", 0.2391, 0.8, 0.976]], "relaxed_in": "r²SCAN+U (U = 1 eV on V)", "starting_structure": "a calculated one from the Materials Project"}, "ground_state": {"method": "r²SCAN+U", "program": "dft", "energy_above_hull_meV_per_atom": 72, "magnetic_order": "antiferromagnetic"}, "notes_on_the_results": {"notes": ["Electrons: 4.58 mₑ at 7° from c, 10.4 at 7° from the normal to the bc plane and 180 along b, with a harmonic mean of 9.37. Their density-of-states mass, with all bands and valleys, is 11.0 mₑ. At the edge's own wavevector, the next band of its spin lies 0.11 eV higher. Among the states within 0.1 eV of the edge, that vertical distance falls to about 0.02 eV.", "Holes: 4.85 mₑ at 14° from [101], 12.8 along [10−1] and 210 along b, with a harmonic mean of 10.4. Their density-of-states mass, with all bands and valleys, is 14.8 mₑ. At the edge's own wavevector, the next band of its spin lies 0.10 eV lower. Among the states within 0.1 eV of the edge, that vertical distance falls to zero.", "The magnetic cell is twice as large as the crystal's primitive cell. That folds the bands, so the next band can be the same one, brought from another wavevector."], "on_the_method": {"known_error": "We have no test on magnets or on bands as narrow as its electrons' and holes', whose masses depend strongly on the functional and the U, and whose real carriers often hop as small polarons."}}, "run_times": {"this_property": ["r²SCAN+U single point with band energies, 6 runs (26 atoms, 120 k-points, spin-polarised): from 55 s (bands at 2 k-points) to 3.2 min (bands at 320 k-points) on 16 vCPUs, summing to 13 min.", "BoltzTraP2, band interpolation and Boltzmann transport (26 atoms, 22 bands, 424 irreducible k-points): 15 s on 4 vCPUs (AMD EPYC).", "Together these used 3.6 vCPU-hours."]}}